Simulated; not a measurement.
{"formula": "Na2GeBr4", "space_group": "Pbam", "property": "effective masses", "method": {"name": "r²SCAN+rVV10 without spin–orbit coupling or phonons, as the bare bands' conductivity masses, averaged over each edge's carriers at 300 K", "program": "The DFT code and BoltzTraP2 26.3.1", "known_error": "In our tests against HSE06 with spin–orbit coupling, r²SCAN's mean masses were 8% off for the electrons of 12 semiconductors and 13% off for the holes of nine, which were mostly too light."}, "notes": ["A carrier's mass is the harmonic mean over directions.", "The distance to the next band is the least at one k-point, among the states within 0.1 eV of the edge.", "Coordinates of k are in the reciprocal axes of the conventional cell.", "The remaining notes are on the crystal's structure and ground state.", "The gap of a halide in r²SCAN+rVV10 is typically 25 to 35% too narrow, by our tests."], "caution": "Some of these results are doubtful; see the notes after them.", "structure": {"cell": {"a": 7.448, "b": 12.662, "c": 4.083}, "sites": [["Na", "4g", 0.0985, 0.3175, 0], ["Ge", "2b", 0, 0, 0.5], ["Br", "4g", 0.253, 0.041, 0], ["Br", "4h", 0.1178, 0.7909, 0.5]], "relaxed_in": "r²SCAN+rVV10", "starting_structure": "a calculated one, made by putting other elements into a structure from the Materials Project or the Crystallography Open Database and relaxing it with the learned potential PET-OMat"}, "values": {"electron_mass_mₑ": 0.59, "electron_masses_by_direction_mₑ": {"along c": 0.28, "along a": 0.95, "along b": 2.3}, "electron_density_of_states_mass_mₑ": 1.2, "effective_density_of_conduction_states_at_300_K_per_cm3": 3.4e+19, "conduction_bottom_at": "zone-boundary point k = (0.5, 0.5, 0)", "distance_to_the_next_conduction_band_eV": 0.0, "hole_mass_mₑ": 1.6, "hole_masses_by_direction_mₑ": {"along b": 1.0, "along c": 1.8, "along a": 2.8}, "hole_density_of_states_mass_mₑ": 5.1, "effective_density_of_valence_states_at_300_K_per_cm3": 2.9e+20, "valence_top_at": "near k = (0, 0, 0.4)", "distance_to_the_next_valence_band_eV": 0.0}, "ground_state": {"method": "r²SCAN+rVV10", "program": "dft", "energy_above_hull_meV_per_atom": 23, "magnetic_order": "none"}, "notes_on_the_results": {"notes": ["Two bands meet at the conduction bottom, to within 5 meV.", "HSE06 puts the valence top at zone-boundary point k = (0, 0, 0.5), so the holes' masses may differ from these."]}, "run_times": {"this_property": ["r²SCAN+rVV10 single point with band energies, 6 runs (14 atoms, 24 k-points): from 13 s (bands at 247 k-points) to 82 s (bands at 320 k-points) on 16 vCPUs (Intel Xeon), summing to 2.8 min.", "r²SCAN+rVV10 single point with band energies (14 atoms, 24 k-points, bands at 1 k-point): 15 s on 4 vCPUs (Intel Xeon).", "BoltzTraP2, band interpolation and Boltzmann transport (14 atoms, 4 bands, 672 irreducible k-points): 15 s on 4 vCPUs (AMD EPYC).", "Together these used 47 vCPU-minutes."]}}